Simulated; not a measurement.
{"formula": "Cu3Au5", "space_group": "P4/mmm", "property": "orbital make-up of the electronic states", "method": {"name": "r²SCAN, with Löwdin's projections of the states", "program": "our DFT code", "known_error": "In our tests on 61 crystals, our DFT code and VASP agreed within 0.05 eV on a centre and 1 point on a share nine times in ten, but another choice of orbitals often changes a share by 10 to 60% of itself, and typically moves a centre by 0.1 eV, or by 0.3 for an early metal's d and 0.7 for a metal's p."}, "notes": ["Our DFT code projects the states on free atoms' orbitals, made orthogonal by Löwdin's method, and our own script averages over energy, so counts and shares are approximate.", "A shell's centre is the mean energy of the middle 80% of its filled states, over all its element's atoms, and its marks are the means around their 10% and 90% points. Its count includes its share of the bonds, so a formally empty shell has one too.", "Energies are from the Fermi level, and states are counted down to −12 eV. A shell may have gaps between its marks, so its centre is a mean and needn't be a level. Weight in a distant band can pull a mark far out, and the centre too.", "Densities of states are of both spins, and are converged to about 5%, except beside narrow peaks and in dips. Those at the Fermi level are averaged over about 0.1 eV, so beside a steep edge they take in its tail.", "These states are calculated without spin–orbit coupling, which would split Au 5d."], "caution": "Some of these results are doubtful; see the notes after them.", "values": {"filled_shells": {"Cu 3d": {"electrons_per_atom": 9.8, "centre_eV": -2.51, "lower_mark_eV": -4.5, "upper_mark_eV": -1.7}, "Au 5d": {"electrons_per_atom": 9.8, "centre_eV": -4.66, "lower_mark_eV": -6.5, "upper_mark_eV": -2.3}}, "states_at_the_fermi_level_per_eV_per_atom": 0.28, "mean_states_per_eV_per_atom_in_ranges_from_the_fermi_level": {"−1.5 to 0 eV": 0.3, "−0.3 to 0 eV": 0.27, "0 to 0.3 eV": 0.28, "0 to 1.5 eV": 0.26}, "shares_at_the_fermi_level_percent": {"Au 5d": 21, "Cu 3d": 13, "the rest": 66}, "states_at_the_fermi_level_per_eV_per_atom_of_its_element": {"Cu 3d": 0.098, "Au 5d": 0.093}}, "structure": {"cell": {"a": 2.848, "c": 15.102}, "sites": [["Cu", "1a", 0, 0, 0], ["Cu", "2h", 0.5, 0.5, 0.3808], ["Au", "1b", 0, 0, 0.5], ["Au", "2g", 0, 0, 0.2634], ["Au", "2h", 0.5, 0.5, 0.1176]], "relaxed_in": "r²SCAN", "starting_structure": "a calculated one from the Alexandria database"}, "ground_state": {"method": "r²SCAN", "program": "our DFT code", "energy_above_hull_meV_per_atom": 0, "magnetic_order": "none"}, "notes_on_the_results": {"notes": ["Within 1.5 eV of the Fermi level the density of states, per eV and atom and averaged over about 0.1 eV, is highest (0.53) at the lower end of that range. Within 1.5 eV of the Fermi level it is lowest (0.24) at +1.45 eV.", "The rest of the states lies in shells that aren't named, such as most elements' outer s, or in no orbital, as between the atoms. At the Fermi level it is so large that the named shells are a poor description. Most metals' empty p shells aren't projected on, so their neighbours' counts and shares take in part of that weight."]}, "run_times": {"this_property": ["Our DFT code, r²SCAN single point with density of states (8 atoms, 432 k-points, 2,645-point k-mesh for the density of states): 15 s on 16 vCPUs (AMD EPYC)."]}}